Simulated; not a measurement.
{"formula": "Sc3RhIn3Sn2", "space_group": "P-62m", "property": "Mössbauer parameters", "of": {"nucleus": "119Sn"}, "method": {"name": "r²SCAN", "program": "dft", "known_error": "In our tests its isomer shifts missed 27 measured ones by 0.12 mm/s on average, and its splittings were typically a quarter off, and too large for tin(II)."}, "notes": ["The parameters are for atoms at rest. Velocities are for the γ ray of 23.87 keV. The splitting has the sign of eQVzz, for the excited level's tabulated quadrupole moment Q of −132 mb (Stone, IAEA, INDC(NDS)-0833, 2021).", "The isomer shift is against CaSnO₃ or SnO₂, from the density at the nucleus by a straight line that is fitted to the measured shifts of 27 sites. How well it ranks similar crystals hasn't been tested.", "Spin–orbit coupling is left out, which can move the gradients at and beside In and Sn. In our tests it moved some heavy elements' by next to nothing, and Bi's in Bi₂Se₃ by over half."], "values": {"sites": {"Sn": {"isomer_shift_mm_per_s": 1.75, "quadrupole_splitting_mm_per_s": 0.93, "Vzz_1e21_V_per_m2": -11.3, "asymmetry": 0, "Vzz_axis": "along c"}}}, "structure": {"cell": {"a": 7.359, "c": 4.205}, "sites": [["Sc", "3f", 0.3866, 0, 0], ["Rh", "1a", 0, 0, 0], ["In", "3g", 0.7603, 0, 0.5], ["Sn", "2d", "1/3", "2/3", 0.5]], "relaxed_in": "r²SCAN", "starting_structure": "a calculated one from the Alexandria database"}, "ground_state": {"method": "r²SCAN", "program": "dft", "energy_above_hull_meV_per_atom": 30, "magnetic_order": "none"}, "notes_on_the_results": {"notes": ["By Löwdin's projections, Sn's valence shell holds 1.29 s and 3.21 p electrons, of which the p orbital along the axis of Vzz holds 1.22 electrons, and the two across it 1.00 each on average. These counts move charge from anions to cations, so they compare only between sites with like neighbours, and to about 0.03 electron. In our tests such counts followed large changes of a gradient, but not always those of about 10%. In a few test crystals an s electron was worth about +3.6 mm/s of shift, and a p electron −0.4."]}, "run_times": {"this_property": ["r²SCAN single point with electric field gradients (9 atoms, 2,420 k-points): 21 s on 16 vCPUs (AMD EPYC).", "r²SCAN single point with electric field gradients (9 atoms, 1,215 k-points): 46 s on 4 vCPUs (Intel Xeon).", "r²SCAN single point (9 atoms, 588 k-points): 26 s on 4 vCPUs (AMD EPYC).", "Together these used 10 vCPU-minutes."]}}